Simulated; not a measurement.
{"formula": "CoPt6Zn5", "space_group": "Immm", "property": "orbital make-up of the electronic states", "method": {"name": "r²SCAN, with Löwdin's projections of the states", "program": "our DFT code", "known_error": "In our tests on 61 crystals, our DFT code and VASP agreed within 0.05 eV on a centre and 1 point on a share nine times in ten, but another choice of orbitals often changes a share by 10 to 60% of itself, and typically moves a centre by 0.1 eV, or by 0.3 for an early metal's d and 0.7 for a metal's p."}, "notes": ["Our DFT code projects the states on free atoms' orbitals, made orthogonal by Löwdin's method, and our own script averages over energy, so counts and shares are approximate.", "A shell's centre is the mean energy of the middle 80% of its filled states, over all its element's atoms, and its marks are the means around their 10% and 90% points. Its count includes its share of the bonds, so a formally empty shell has one too.", "In our tests against measurement (in arXiv:1505.05245 and arXiv:2007.11150), r²SCAN put the d states of Zn and Cd 1.6 to 3.2 eV too high.", "Energies are from the Fermi level, and states are counted down to −12 eV, or −17 for Zn 3d. A shell may have gaps between its marks, so its centre is a mean and needn't be a level. Weight in a distant band can pull a mark far out, and the centre too.", "Densities of states are of both spins, and are converged to about 5%, except beside narrow peaks and in dips. Those at the Fermi level are averaged over about 0.1 eV, so beside a steep edge they take in its tail.", "These states are calculated without spin–orbit coupling, which would split Pt 5d.", "The remaining notes are on the crystal's structure and ground state.", "r²SCAN puts the magnetic metals Cr, Fe and Co too low in energy beside many of their compounds, so one that has been made can seem unstable, most of all where that element is among its competing phases.", "r²SCAN can give a metal moments that are too large, or that the real one lacks, and can choose the wrong order."], "caution": "Some of these results are doubtful; see the notes after them.", "values": {"filled_shells": {"Co 3d": {"electrons_per_atom": 7.6, "centre_eV": -2.62, "lower_mark_eV": -4.9, "upper_mark_eV": -0.7}, "Pt 5d": {"electrons_per_atom": 9.3, "centre_eV": -3.39, "lower_mark_eV": -6.1, "upper_mark_eV": -1.5}, "Zn 3d": {"electrons_per_atom": 10.0, "centre_eV": -7.36, "lower_mark_eV": -7.8, "upper_mark_eV": -6.2}}, "states_at_the_fermi_level_per_eV_per_atom": 0.29, "mean_states_per_eV_per_atom_in_ranges_from_the_fermi_level": {"−1.5 to 0 eV": 0.52, "−0.3 to 0 eV": 0.27, "0 to 0.3 eV": 0.28, "0 to 1.5 eV": 0.33}, "shares_at_the_fermi_level_percent": {"Pt 5d": 36, "Co 3d": 16, "Zn 3d": 1, "the rest": 47}, "states_at_the_fermi_level_per_eV_per_atom_of_its_element": {"Co 3d": 0.54, "Pt 5d": 0.21, "Zn 3d": 0.01}}, "structure": {"cell": {"a": 4.017, "b": 6.988, "c": 12.036}, "sites": [["Co", "2a", 0, 0, 0], ["Pt", "4h", 0, 0.2472, 0.5], ["Pt", "8l", 0, 0.2509, 0.1666], ["Zn", "2d", 0.5, 0, 0.5], ["Zn", "4i", 0, 0, 0.3318], ["Zn", "4j", 0.5, 0, 0.1618]], "relaxed_in": "r²SCAN", "starting_structure": "a calculated one from the Alexandria database"}, "ground_state": {"method": "r²SCAN", "program": "our DFT code", "energy_above_hull_meV_per_atom": 15, "magnetic_order": "antiferromagnetic"}, "notes_on_the_results": {"notes": ["Within 1.5 eV of the Fermi level the density of states, per eV and atom and averaged over about 0.1 eV, is highest (1.02) at the lower end of that range. Within 1.5 eV of the Fermi level it is lowest (0.23) at +0.40 eV.", "The rest of the states lies in shells that aren't named, such as most elements' outer s, or in no orbital, as between the atoms. At the Fermi level it is so large that the named shells are a poor description. Most metals' empty p shells aren't projected on, so their neighbours' counts and shares take in part of that weight."]}, "run_times": {"this_property": ["Our DFT code, r²SCAN single point with density of states (24 atoms, 9×9×9 k-mesh, 17×17×17 k-mesh for the density of states, spin-polarised): 14 min on 16 vCPUs (AMD EPYC)."]}}